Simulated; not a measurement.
{"formula": "Ru2PtGa3", "space_group": "Cmmm", "property": "electric field gradients and quadrupole couplings", "method": {"name": "r²SCAN", "program": "dft", "known_error": "These runs use's own PAW data, which differ from the ground state's."}, "notes": ["The gradients are for atoms at rest. Vzz is the tensor's principal value of largest size. A coupling is the size of eQVzz/h, for the isotope's tabulated quadrupole moment Q (Stone, IAEA, INDC(NDS)-0833, 2021). A site's number counts its element's sites in the structure's order.", "Spin–orbit coupling is left out, which can move the gradients at and beside Pt. In our tests it moved some heavy elements' by next to nothing, and Bi's in Bi₂Se₃ by over half.", "We haven't compared a gradient at Pt with measurement, so the known error doesn't cover it."], "caution": "Some of these results are doubtful; see the notes after them.", "structure": {"cell": {"a": 4.196, "b": 12.725, "c": 3.1}, "sites": [["Ru", "4i", 0, 0.3389, 0], ["Pt", "2a", 0, 0, 0], ["Ga", "2c", 0.5, 0, 0.5], ["Ga", "4j", 0, 0.1739, 0.5]], "relaxed_in": "r²SCAN", "starting_structure": "a guess, made by putting other elements into another crystal's structure, and relaxing or resizing it with learned potentials"}, "values": {"sites": {"Ru": {"Vzz_1e21_V_per_m2": 0.33, "asymmetry": 0.47, "isotope": "101Ru", "quadrupole_coupling_size_MHz": 3.68, "highest_NQR_line_MHz": 1.06}, "Pt": {"Vzz_1e21_V_per_m2": 15.6, "asymmetry": 0.44, "Vzz_axis": "along c"}, "Ga1": {"Vzz_1e21_V_per_m2": 4.65, "asymmetry": 0.44, "isotope": "69Ga", "quadrupole_coupling_size_MHz": 19.2, "highest_NQR_line_MHz": 9.91}, "Ga2": {"Vzz_1e21_V_per_m2": 2.72, "asymmetry": 0.67, "isotope": "69Ga", "quadrupole_coupling_size_MHz": 11.2, "highest_NQR_line_MHz": 6.02}}}, "ground_state": {"method": "r²SCAN", "program": "dft", "energy_above_hull_meV_per_atom": 0, "magnetic_order": "none"}, "notes_on_the_results": {"notes": ["By Löwdin's projections in the DFT code, Pt's d orbitals hold 9.02 electrons, and dxy + dx²−y² − (dxz + dyz)/2 − dz² is −0.11, with z along the axis of Vzz. These counts move charge from anions to cations, so they compare only between sites with like neighbours, and to about 0.03 electron. A positive imbalance makes Vzz more positive, but uneven p orbitals, which aren't counted, often outweigh it.", "The gradient at Pt is what is left of large parts that cancel.", "At Ru, Ga1 and Ga2, a coarser mesh of k-points may change the gradient by up to a quarter, or by 0.04 × 10²¹ V/m² where it is small."]}, "run_times": {"this_property": ["r²SCAN single point with electric field gradients (6 atoms, 4,800 k-points): 47 s on 4 vCPUs (Intel Xeon).", "r²SCAN single point with electric field gradients on a coarser k-mesh as a check (6 atoms, 2,100 k-points): 35 s on 4 vCPUs (Intel Xeon).", "r²SCAN single point (6 atoms, 1,080 k-points): 23 s on 4 vCPUs (AMD EPYC).", "Together these used 7.0 vCPU-minutes."]}}